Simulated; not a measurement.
{"material": "A free film of monoclinic (P2₁/c) ZrO2 with (100) faces, 6 layers of cations thick, at +3% biaxial strain, bare", "series": ["A free film of monoclinic (P2₁/c) ZrO2 with (100) faces, 6 layers of cations thick, bare. What changes is the strain.", "A free film of ZrO2 with faces that come from the fluorite cube's {100}, 6 layers of cations thick, at +3% biaxial strain, bare. What changes is the phase and its face.", "A free film of a compound in the phase monoclinic (P2₁/c) with (100) faces, 6 layers of cations thick, at +3% biaxial strain, bare. What changes is the compound."], "method": "Plane-wave PAW DFT in VASP 6.6.1, with static nuclei and a 600 eV cutoff, on a neutral periodic film of Zr12O24 with 14 Å of vacuum and a dipole correction. It was cut from the crystal's r²SCAN+rVV10 structure (indexed on a cell of 5.130, 5.234 and 5.291 Å at 90.0°, 99.1° and 90.0°), with a face of 5.391 × 5.450 Å at 90.0°. Energies are on a 2×2 k-mesh that is shifted off Γ. Levels are on a 2×2 one with Γ, which can miss a band's edge, and so are HSE06's energies, as differences from r²SCAN+rVV10's. One-shot HSE06 is HSE06's energy and levels on r²SCAN+rVV10's orbitals, without self-consistency. There is no vibrational energy, substrate or electrode. The learned potential PET-MAD, with an electrostatic term of ours, relaxed 188 arrangements of a face on 1 cut between the layers of cations, with the inside held, and then 10 whole films. It also relaxed 4 starts made from the forms that like films take at another thickness or strain, in a smaller cell or in a like compound. With steps from PET-MAD, r²SCAN+rVV10 relaxed 1 structure. No larger cell was searched, and no other phase unless this film or a like one fell into it. Every atom was free, with no symmetry. The other functionals' values are single points on that structure and on its crystal's. By our own marks, a film keeps its phase if at most a twentieth of its middle layers' bonds break, as few are new, and as vectors they lie within 0.42 Å of the crystal's on average. A bond that moves by over 1.2 Å counts as broken.", "known_errors": ["r²SCAN+rVV10's bare surface energies, as means over Wulff shapes, against 17 measured on oxides, nearly all by calorimetry on powders: 28% off on average (our mark is 25%), and 7 are too large in size; the changes between them are 79% off (mark 50%), and 37 of 49 go the right way. This missed our marks. The measurements disagree too: monoclinic ZrO2 has 3.45 J/m² by its heat of solution (Radha et al., 2009), and 1.93 by that of adsorbing water (Drazin and Castro, 2015).", "r²SCAN+rVV10's shifts of the outer atoms, against 18 from diffraction on TiO2, Al2O3, MgO and ZnO: 64% off on average (our mark is 40%), and 12 are too large in size; 16 of 18 have the right sign. This missed our marks.", "The crystals' ionisation energies in HSE06, one-shot or self-consistent, against 9 from photoemission on oxides and GaN: 7% off on average (our mark is 10%), and 3 are too large in size; the changes between them are 71% off (mark 50%), and 24 of 27 go the right way. This missed our marks.", "A search with twice the effort, from another seed, found a lower form, by over 0.02 J/m², in 0 of 40 bare films that keep their phase. The largest gain was 0.00 J/m², or 0% of their mean surface energy.", "The records give the forms so found, but a film with no such start may have missed as much.", "In PBEsol, Quantum ESPRESSO's energies for each area differ from VASP's by 1.1% on average, in 82 of our bare films.", "On average over the 319 of our bare ZrO2 films that had both, one-shot HSE06 differs from self-consistent HSE06 by 0.2% in the energy for each area, +0.05 eV (+0.6%) in the ionisation energy and +0.12 eV (+2.4%) in the gap."], "thickness_at_the_crystal's_density_nm": 1.49, "r²SCAN+rVV10_phase": "Of the 40 bonds that its middle has as cut, it has broken 0, and it has made 0 new. As vectors they lie 0.03 Å from the crystal's. The coordination there is 6.5. So it keeps its phase.", "energies": {"about": "The film's energy over that of its crystal under the same strain, for the area of its two faces, so it's their mean.", "surface_energy_J_per_m2": {"r²SCAN+rVV10": 1.828, "r²SCAN": 1.618, "PBEsol": 1.489, "LDA": 1.698, "one-shot HSE06": 1.513, "HSE06": 1.511, "spread_as_percent_of_the_main_value": 19}, "the_compound's_usual_phase": "monoclinic (P2₁/c)", "the_film's_energy_over_that_phase's_crystal_meV_per_cation": {"r²SCAN+rVV10": 629.6, "r²SCAN": 554.5, "PBEsol": 532.1, "LDA": 632.1, "one-shot HSE06": 541.5, "HSE06": 540.6}, "its_own_crystal's_part_of_that_meV_per_cation": {"r²SCAN+rVV10": 71.0, "r²SCAN": 59.9, "PBEsol": 77.0, "LDA": 113.1, "one-shot HSE06": 79.1, "HSE06": 78.8}}, "r²SCAN+rVV10_stress": {"about": "The film's stress beyond its crystal's, as the mean of its two faces. It's positive where a face would shrink, and x is along the cell's first axis.", "surface_stress_N_per_m": {"xx": -0.63, "yy": -0.16, "xy": 0.0}, "the_crystal's_own_GPa": {"xx": 11.47, "yy": 9.34, "xy": -0.01}}, "levels_eV": {"the_top's_vacuum_over_the_bottom's": {"r²SCAN+rVV10": 0.0, "r²SCAN": 0.0, "PBEsol": 0.0, "LDA": 0.0, "HSE06": 0.0}, "about_the_edges": "Against the vacuum beside each face. The film's own edges are its last filled and first empty levels, wherever in the film they lie. The crystal's edges are those of the bulk, placed by the mean potential at the middle layers' cations, so they leave out surface states and confinement.", "the_film's_own_edges": {"r²SCAN+rVV10": {"top": {"ionisation_energy": 7.59, "electron_affinity": 3.72}, "bottom": {"ionisation_energy": 7.59, "electron_affinity": 3.72}, "gap": 3.87}, "one-shot HSE06": {"top": {"ionisation_energy": 8.32, "electron_affinity": 3.29}, "bottom": {"ionisation_energy": 8.32, "electron_affinity": 3.29}, "gap": 5.03}, "HSE06": {"top": {"ionisation_energy": 8.3, "electron_affinity": 3.39}, "bottom": {"ionisation_energy": 8.31, "electron_affinity": 3.39}, "gap": 4.91}}, "the_crystal's_edges": {"r²SCAN+rVV10": {"top": {"ionisation_energy": 7.76, "electron_affinity": 3.81}, "bottom": {"ionisation_energy": 7.77, "electron_affinity": 3.81}, "gap": 3.96}, "one-shot HSE06": {"top": {"ionisation_energy": 8.49, "electron_affinity": 3.36}, "bottom": {"ionisation_energy": 8.49, "electron_affinity": 3.37}, "gap": 5.12}, "HSE06": {"top": {"ionisation_energy": 8.51, "electron_affinity": 3.47}, "bottom": {"ionisation_energy": 8.51, "electron_affinity": 3.47}, "gap": 5.04}}}, "r²SCAN+rVV10_structure": {"about": "Coordinations are Hoppe's effective ones, with their weighted bond lengths. An anion's charge is Bader's, with its hydrogens'. A face's anions are those down to 1.2 Å under its outer layer of cations.", "space_group_within_0.05_A": "P2_1/c", "its_cut_leaves_two_like_faces": true, "the_crystal": {"coordination": 6.6, "bond_A": 2.159, "bader_charge_e": 2.67, "anions": ["4 O on 3 cations at 2.11 Å, -1.31 e", "4 O on 4 cations at 2.24 Å, -1.36 e"]}, "layers_of_cations_from_the_top": {"coordination": [4.9, 6.5, 6.5, 6.5, 6.5, 4.9], "bond_A": [2.086, 2.155, 2.159, 2.159, 2.154, 2.086], "bader_charge_e": [2.58, 2.66, 2.67, 2.67, 2.66, 2.58]}, "spacings_between_them_A": [2.149, 2.757, 2.195, 2.756, 2.149], "their_changes_from_the_crystal's_percent": [-2.3, 0.2, -0.2, 0.2, -2.3], "each_face's_anions_and_any_foreign_ones_inside": {"top": ["2 O on 2 cations at 1.98 Å, -1.21 e", "2 O on 4 cations at 2.29 Å, -1.39 e"], "bottom": ["2 O on 2 cations at 1.98 Å, -1.21 e", "2 O on 4 cations at 2.29 Å, -1.39 e"]}, "cell_A": [[5.391, 0.0, 0.0], [0.0, 5.45, 0.0], [0.0, 0.0, 28.1]], "fractional_positions": {"O": "0.8020 0.0876 0.7504; 0.6978 0.5876 0.7504; 0.2630 0.0639 0.6880; 0.2367 0.5638 0.6880; 0.7398 0.0180 0.6630; 0.7599 0.5179 0.6630; 0.1650 0.9526 0.6007; 0.3346 0.4526 0.6007; 0.6613 0.7804 0.5754; 0.8385 0.2805 0.5753; 0.2385 0.7108 0.5096; 0.2613 0.2108 0.5096; 0.7384 0.1689 0.4905; 0.7613 0.6689 0.4905; 0.1613 0.0992 0.4247; 0.3383 0.5992 0.4247; 0.6652 0.9267 0.3994; 0.8345 0.4267 0.3993; 0.2399 0.8620 0.3370; 0.2597 0.3619 0.3370; 0.7630 0.8157 0.3121; 0.7366 0.3157 0.3121; 0.3016 0.7932 0.2496; 0.1980 0.2932 0.2496", "Zr": "0.5769 0.2933 0.7137; 0.9228 0.7934 0.7137; 0.0554 0.2861 0.6372; 0.4444 0.7861 0.6372; 0.9490 0.9442 0.5391; 0.5507 0.4442 0.5391; 0.4490 0.9355 0.4610; 0.0507 0.4355 0.4610; 0.5553 0.5932 0.3629; 0.9442 0.0932 0.3629; 0.4227 0.0873 0.2864; 0.0770 0.5873 0.2864"}}, "run_times": ["a crystal's r²SCAN+rVV10 relaxation in VASP, with steps from PET-MAD, 2 runs (12 atoms): 274 to 319 s each on 16 vCPUs (AMD EPYC).", "a search of the faces with the learned potential PET-MAD, 2 runs (36 atoms): 100 to 204 s each on 16 vCPUs (AMD EPYC).", "a film's r²SCAN+rVV10 relaxation in VASP, with steps from PET-MAD (36 atoms): 776 s on 16 vCPUs (Intel Xeon).", "relaxations with the learned potential PET-MAD (36 atoms): 17 s on 8 vCPUs (AMD EPYC).", "a film's single points in VASP, in r²SCAN+rVV10, r²SCAN, PBEsol and the LDA, with Bader's charges by critic2 (36 atoms): 502 s on 16 vCPUs (AMD EPYC).", "a film's one-shot HSE06 single point in VASP, after one in r²SCAN+rVV10 (36 atoms): 339 s on 16 vCPUs (AMD EPYC).", "a film's HSE06 single point in VASP, after one in r²SCAN+rVV10 (36 atoms): 2,079 s on 32 vCPUs (Intel Xeon).", "a crystal's single points in VASP, in r²SCAN+rVV10, r²SCAN, PBEsol and the LDA, with Bader's charges by critic2, 2 runs (12 atoms): 187 to 199 s each on 8 vCPUs (AMD EPYC).", "a crystal's one-shot HSE06 single point in VASP, after one in r²SCAN+rVV10, 3 runs (12 atoms): 123 to 197 s each on 8 vCPUs (AMD EPYC).", "a crystal's HSE06 single point in VASP, after one in r²SCAN+rVV10, 2 runs (12 atoms): 668 to 854 s each on 16 vCPUs (AMD EPYC, Intel Xeon).", "a crystal's single points in VASP, in r²SCAN+rVV10, r²SCAN, PBEsol and the LDA, with Bader's charges by critic2 (12 atoms): 179 s on 16 vCPUs (AMD EPYC).", "a crystal's HSE06 single point in VASP, after one in r²SCAN+rVV10 (12 atoms): 1,148 s on 32 vCPUs (AMD EPYC)."]}